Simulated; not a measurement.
{"formula": "As", "space_group": "R-3m", "property": "relaxed structure and ground state", "method": {"name": "BEEF-vdW", "program": "VASP 6.6.1", "in_general": "The crystal is relaxed with density functional theory in VASP, a plane-wave PAW code, using BEEF-vdW, a nonlocal van der Waals functional that was trained on molecules, solids and surfaces, with spin. DFT starts from a learned potential's guess (PET-MAD or PET-OMat) where that lies near the starting structure, and from the starting structure too where the guess goes far. A few collinear magnetic orders are tried wherever a moment survives, and the relaxation keeps the starting symmetry unless such an order lowers it. All this is at 0 K, for perfectly ordered crystals, without zero-point energy, spin–orbit coupling or a Hubbard U. VASP gives the energies, forces and stresses, and our own optimiser moves the atoms and the cell, with the stress corrected for the finite cutoff."}, "notes": ["Formation energy: 0.000 eV per atom, from grey As (space group R-3m)."], "structure": {"cell": {"a": 3.646, "c": 16.216}, "sites": [["As", "6c", 0, 0, 0.2094]], "relaxed_in": "BEEF-vdW", "starting_structure": "a measured one from the Crystallography Open Database", "before_relaxation": {"space_group": "R-3m", "cell": {"a": 3.76, "c": 10.547}, "sites": [["As", "6c", 0, 0, 0.2271]]}}, "values": {"volume_Å3_per_atom": 31.12, "density_g_per_cm3": 4.0, "formation_energy_eV_per_atom": 0.0, "band_gap_eV": 0.87, "least_direct_gap_eV": 1.08, "magnetic_order": "none"}, "measured": ["The calculation began from the structure of COD 9009652 (Schiferl and Barrett, Journal of Applied Crystallography, 1969, doi:10.1107/S0021889869006443)."], "notes_on_the_results": {"notes": ["Relaxed As: space group R-3m, 2 atoms in the primitive cell, 31.12 Å³ per atom, 4.00 g/cm³", "Neighbours: As has 3 As at 2.52 Å.", "The strongest bonds, judged by their lengths, form layers, and the shortest contact between those is As–As at 4.54 Å.", "DFT ends in this structure both from the starting structure and from a learned potential's guess.", "Magnetism: no moments survive from a start with parallel spins.", "Band gap (BEEF-vdW): 0.87 eV, indirect, from the zone-boundary point k = (0, 0, 1.5) to a point near k = (0.34, 0, 0.37). The least direct gap is 1.08 eV, at the zone-boundary point k = (0, 0, 1.5). Here k is in the reciprocal axes of the conventional cell."]}, "run_times": {"this_calculation": ["VASP, BEEF-vdW single point, 2 runs (2 atoms, spin-polarised, light settings): 11 s (108 k-points) and 15 s (100 k-points) on 16 vCPUs.", "The learned potential PET-OMat, finite-difference Hessian to precondition DFT's relaxation, 7 runs (2 atoms): 5 to 10 s each on 4 vCPUs (AMD EPYC), summing to 57 s.", "VASP, BEEF-vdW relaxation, 7 runs (2 atoms): from 32 s (196 k-points, 3 steps) to 2.5 min (200 k-points, 12 steps) on 16 vCPUs, summing to 7.3 min.", "VASP, BEEF-vdW single point with band energies (2 atoms, 196 k-points, bands at 114 k-points): 36 s on 16 vCPUs (AMD EPYC).", "Together these used 2.3 vCPU-hours."]}}